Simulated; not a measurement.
{"subject": "A step of wet etching: the Si–Si bond of SiH₂F–SiH₃, attacked in water by NH₂O⁻, with 3 further water molecules", "context": "The cluster is a free molecule that stands for one site of silicon, with no lattice to hold it. The etchant is met in alkalis with hydroxylamine. Clusters and etchants are crossed systematically, so this needn't be a workable etch, and one step's rate isn't a film's etch rate.", "cluster_smiles": "F[SiH2:1][SiH3:2]", "etchant_smiles": "[O-:3]N", "numbered_atoms": "1 is the centre, 2 leaves it, and 3 or an atom like it attacks. Protons on N, O, S and halogens are free to move, so the names are of the starting forms.", "total_charge": -1, "method": {"search": "A learned potential (OrbMol-v2), with a correction for the solvent that we fitted to DFT, searched at random for the complexes, intermediates and saddles, with protons passing directly or by way of the other molecules. It kept only paths on which the named etchant breaks the named bond, though a water may bind the centre too, and which leave the cluster's other bonds whole. So an attack by another of the molecules, on another bond or on a capping group may be faster. Most of that search ran on a quicker network that we taught to copy the potential, which then refined the lowest. All structures are closed shells, so no path by way of radicals, or of the solid's own electrons and holes, was searched.", "structures_and_vibrations": "B3LYP-D4 in PySCF, in a C-PCM continuum of water with SMD's radii (but at least 2 Å for metals), then converged the lowest candidates, followed each saddle downhill to both its ends by relaxations in short steps, and gave the vibrations, by differences of its forces. Its basis is def2-SVP on H to F, and def2-TZVP on heavier atoms without the main groups' f functions, with diffuse functions on N, chalcogens and halogens. Every structure, vibration and energy here is from DFT or beyond. ", "energies": "Final energies are single points by PySCF, in the def2-TZVPD basis with density fitting, in SMD's continuum of water at 25 °C, with SMD18's radii for Br and I and at least 2 Å for each metal. Elements past Kr have def2's scalar-relativistic core potentials, and there is no other relativity, no spin–orbit coupling and no counterpoise correction. The second continuum is C-PCM, with 1.2 times the van der Waals radii (1.32 Å for H, and at least 2.4 Å for metals) and no surface tensions. The values in a vacuum are on the same structures. There most ions with two or more negative charges don't bind their last electrons, which only the basis holds in. CCSD(T) is a composite estimate of its basis limit in a vacuum, with ωB97M-V's solvation energy added: Hartree–Fock in quadruple zeta, MP2's correlation extrapolated from triple and quadruple zeta (both by PySCF), and Psi4's DLPNO-CCSD(T) less its local MP2 in triple zeta, with its normal cut-offs, but for a tight one on pairs and looser ones on triples. The bases are jun-cc-pV(n+d)Z for H, B to F and Al to Cl, cc-pwCVnZ for the d block, and aug-cc-pwCVnZ less its highest diffuse shell for the heavier p block, with core potentials from Cu on. The d block's outer cores and the heavier p block's d shells are correlated, and other cores are frozen. On 14 small reactions of ours, the local approximation was 0.014 eV (0.6% of their mean size) from canonical CCSD(T) on average, and at most 0.04 eV (3%), and bound every complex a little too weakly.", "charges_and_bond_orders": "Charges, Wiberg's bond orders (both in intrinsic atomic orbitals) and frontier levels are ωB97M-V's in SMD. Atoms are numbered by their lines in that point's own structure, and angles are in degrees.", "free_energies": "A free energy adds to each method's energy the zero-point and thermal terms of a rigid rotor and harmonic oscillator, with Grimme's free-rotor entropy for soft modes, at 1 mol/L. Each state is the lowest arrangement that was found for it, with no symmetry number or entropy of conformers, so values are for one bond. Changes of conformer and of hydrogen bonds, the moves of protons away from an intermediate's centre or within the reactants' and products' complexes, and a metal's uptake of water are all taken to be fast.", "barriers_and_rates": "The barrier is the largest rise in free energy along the path, from the separate reactants, their complex, or any intermediate that is reached before that rise's top. B3LYP-D4, with estimated thermal terms, judges which minima off the path are so reached. But where such a minimum seemed deep enough to raise the barrier, and its way in lay within about 30 kJ/mol of that top, ωB97M-V at 25 °C settles it for all methods. Every method's barrier is along the path that is lowest by ωB97M-V, which needn't be its own lowest. Rates are Eyring's, with no tunnelling or recrossing. The continuum is that of pure water at 25 °C at every temperature, which is a rough stand-in for a hot or concentrated bath, and its own entropy is counted in the energy. Bringing molecules together costs a gas's entropy here, so a barrier from the separate reactants probably grows too fast with temperature, by roughly 15 kJ/mol in 100 K, and these rates give no reliable activation energy."}, "known_errors": "These calculations missed their check against measurements, in every method. On 31 measured rates of molecules in water, ωB97M-V's barriers are 13 kJ/mol (17%) off on average, which is over a hundredfold in rate. It orders 49 of 53 clearly different pairs of molecules' rates rightly, but its differences are about as far off as the measured ones are large. Against 19 etch rates of Si, Ge and their compounds, each taken as one site's barrier, it's 27 kJ/mol (30%) off, and orders only 16 of 21 clear pairs rightly, so it doesn't predict selectivities. Its 22 activation energies are 30 kJ/mol (51%) too low on average. No molecule tested an oxidation, fluoride's attack on Si, or any bond of Si or Ge but Si–O, and nothing tested HfO₂, ZrO₂, a low-k film or any III–V compound but AlN. For Si–Si and Si–H bonds, ωB97M-V's barriers are 4 kJ/mol (5%) off on average against five etch rates of silicon, in baths with no oxidant. In our own tests, three new searches in place of the one, with an earlier and less thorough way of following them up, moved 102 barriers by 4 kJ/mol (6%) on average, 13 of them by over 10, and by at most 26. Converging and vibrating the structures again in a triple-zeta basis on every atom moved 21 smaller cases' barriers by 1.2 kJ/mol (1.4%) on average, and by at most 4. The forces leave out the grid's response. Adding it, on a finer grid, moved 34 structures' free energies by 0.3 kJ/mol on average (0.4% of a typical barrier), and by at most 3.", "separate_reactants": {"about": "The zero of every level is the cluster alone at 1 mol/L, and the etchant together with its waters at 1 mol/L, each in the continuum. The etchant's waters are arranged as in a further search, for forms with fewer hydrogen bonds, whose softer vibrations lower the free energy. ", "cluster": {"centre": "Si2", "centre's_charge": 0.93, "centre's_neighbours": [{"atoms": "Si2–Si3", "group": "SiH₃, which leaves", "length_ang": 2.348, "bond_order": 0.98, "charge": 0.37}, {"atoms": "Si2–F1", "group": "F", "length_ang": 1.64, "bond_order": 0.6, "charge": -0.6, "hydrogen_bonds_accepted": 0, "angle_from_the_leaving_atom": 109}, {"atoms": "Si2–H4", "group": "H", "length_ang": 1.483, "bond_order": 0.92, "charge": -0.16, "angle_from_the_leaving_atom": 113}, {"atoms": "Si2–H5", "group": "H", "length_ang": 1.483, "bond_order": 0.92, "charge": -0.16, "angle_from_the_leaving_atom": 113}], "highest_filled_eV": -10.294, "lowest_empty_eV": 0.876}, "etchant_with_its_waters": {"molecules": "H₂NO⁻ + 3 H₂O", "highest_filled_eV": -8.154, "imaginary_modes_counted_as_real_per_cm": ["20i"]}}, "mechanism": "associative: the centre takes a new group, and the bond breaks afterwards", "lowest_path_found": [{"point": "the reactants' complex", "molecules": "Si₂H₅F + H₂NO⁻ + 3 H₂O", "free_energy_at_25_C_kJ_per_mol": {"ωB97M-V": 29.5, "PBE0-D3(BJ)": 30.8, "r²SCAN-D4": 27.9, "LC-ωPBE-D3(BJ)": 32.4, "CCSD(T)": 34.0, "ωB97M-V in C-PCM": 34.5}, "energy_without_thermal_terms_by_ωB97M-V_kJ_per_mol": -29.7, "centre": "Si2", "centre's_charge": 0.9, "centre's_neighbours": [{"atoms": "Si2–Si3", "group": "SiH₃, which leaves", "length_ang": 2.337, "bond_order": 0.98, "charge": 0.37}, {"atoms": "Si2–F1", "group": "F", "length_ang": 1.646, "bond_order": 0.59, "charge": -0.59, "hydrogen_bonds_accepted": 0, "angle_from_the_leaving_atom": 111}, {"atoms": "Si2–H9", "group": "H", "length_ang": 1.479, "bond_order": 0.92, "charge": -0.16, "angle_from_the_leaving_atom": 115}, {"atoms": "Si2–H10", "group": "H", "length_ang": 1.491, "bond_order": 0.9, "charge": -0.18, "angle_from_the_leaving_atom": 112}]}, {"point": "held point 1", "what": "No lower saddle was found for this part, in which Si2–O6 forms. In its place this is the structure relaxed with Si2–O6 held apart, from which DFT falls to the bonded side when it's let go.", "force_left_on_that_bond_eV_per_ang": 0.08, "free_energy_at_25_C_kJ_per_mol": {"ωB97M-V": 36.1, "PBE0-D3(BJ)": 36.5, "r²SCAN-D4": 34.7, "LC-ωPBE-D3(BJ)": 37.7, "CCSD(T)": 42.6, "ωB97M-V in C-PCM": 38.2}, "energy_without_thermal_terms_by_ωB97M-V_kJ_per_mol": -29.6, "centre": "Si2", "centre's_charge": 0.9, "centre's_neighbours": [{"atoms": "Si2–Si3", "group": "SiH₃, which leaves", "length_ang": 2.35, "bond_order": 0.98, "charge": 0.36}, {"atoms": "Si2–F1", "group": "F", "length_ang": 1.649, "bond_order": 0.59, "charge": -0.6, "hydrogen_bonds_accepted": 0, "angle_from_the_leaving_atom": 106}, {"atoms": "Si2–O6", "group": "OH", "length_ang": 3.367, "bond_order": 0.04, "charge": -0.99, "hydrogen_bonds_accepted": 2, "angle_from_the_leaving_atom": 83}, {"atoms": "Si2–H9", "group": "H", "length_ang": 1.482, "bond_order": 0.92, "charge": -0.16, "angle_from_the_leaving_atom": 113}, {"atoms": "Si2–H10", "group": "H", "length_ang": 1.476, "bond_order": 0.92, "charge": -0.16, "angle_from_the_leaving_atom": 116}]}, {"point": "intermediate 1", "what": "an adduct", "molecules": "Si₂H₆OF⁻ + H₃NO + 2 H₂O", "free_energy_at_25_C_kJ_per_mol": {"ωB97M-V": -17.9, "PBE0-D3(BJ)": -13.5, "r²SCAN-D4": -11.9, "LC-ωPBE-D3(BJ)": -15.8, "CCSD(T)": -9.4, "ωB97M-V in C-PCM": -25.0}, "energy_without_thermal_terms_by_ωB97M-V_kJ_per_mol": -95.4, "centre": "Si2", "centre's_charge": 0.93, "centre's_neighbours": [{"atoms": "Si2–Si3", "group": "SiH₃, which leaves", "length_ang": 2.357, "bond_order": 0.94, "charge": 0.3}, {"atoms": "Si2–F1", "group": "F", "length_ang": 1.798, "bond_order": 0.4, "charge": -0.7, "hydrogen_bonds_accepted": 0, "angle_from_the_leaving_atom": 87}, {"atoms": "Si2–O8", "group": "OH", "length_ang": 1.86, "bond_order": 0.47, "charge": -0.87, "hydrogen_bonds_accepted": 2, "angle_from_the_leaving_atom": 91}, {"atoms": "Si2–H9", "group": "H", "length_ang": 1.492, "bond_order": 0.89, "charge": -0.21, "angle_from_the_leaving_atom": 121}, {"atoms": "Si2–H10", "group": "H", "length_ang": 1.492, "bond_order": 0.89, "charge": -0.2, "angle_from_the_leaving_atom": 121}]}, {"point": "saddle 1", "what": "Between the two ends of its descents, Si2–O4 forms.", "unstable_mode_per_cm": "78i", "that_mode_mostly_changes": ["Si2–O4"], "free_energy_at_25_C_kJ_per_mol": {"ωB97M-V": 18.7, "PBE0-D3(BJ)": 24.8, "r²SCAN-D4": 18.9, "LC-ωPBE-D3(BJ)": 25.8, "CCSD(T)": 32.9, "ωB97M-V in C-PCM": 20.8}, "energy_without_thermal_terms_by_ωB97M-V_kJ_per_mol": -63.4, "centre": "Si2", "centre's_charge": 1.02, "centre's_neighbours": [{"atoms": "Si2–Si3", "group": "SiH₃, which leaves", "length_ang": 2.416, "bond_order": 0.84, "charge": 0.2}, {"atoms": "Si2–F1", "group": "F", "length_ang": 1.767, "bond_order": 0.42, "charge": -0.66, "hydrogen_bonds_accepted": 1, "angle_from_the_leaving_atom": 171}, {"atoms": "Si2–O4", "group": "O(N)", "length_ang": 2.377, "bond_order": 0.18, "charge": -0.62, "hydrogen_bonds_accepted": 2, "angle_from_the_leaving_atom": 86}, {"atoms": "Si2–O8", "group": "OH", "length_ang": 1.75, "bond_order": 0.58, "charge": -0.91, "hydrogen_bonds_accepted": 1, "angle_from_the_leaving_atom": 92}, {"atoms": "Si2–H9", "group": "H", "length_ang": 1.542, "bond_order": 0.75, "charge": -0.28, "angle_from_the_leaving_atom": 88}, {"atoms": "Si2–H10", "group": "H", "length_ang": 1.515, "bond_order": 0.82, "charge": -0.26, "angle_from_the_leaving_atom": 95}]}, {"point": "intermediate 2", "what": "an adduct", "molecules": "Si₂H₉NO₂F⁻ + 2 H₂O", "free_energy_at_25_C_kJ_per_mol": {"ωB97M-V": 8.6, "PBE0-D3(BJ)": 14.6, "r²SCAN-D4": 9.3, "LC-ωPBE-D3(BJ)": 16.3, "CCSD(T)": 23.1, "ωB97M-V in C-PCM": 1.5}, "energy_without_thermal_terms_by_ωB97M-V_kJ_per_mol": -72.1, "centre": "Si2", "centre's_charge": 1.03, "centre's_neighbours": [{"atoms": "Si2–Si3", "group": "SiH₃, which leaves", "length_ang": 2.431, "bond_order": 0.81, "charge": 0.17}, {"atoms": "Si2–F1", "group": "F", "length_ang": 1.775, "bond_order": 0.41, "charge": -0.7, "hydrogen_bonds_accepted": 0, "angle_from_the_leaving_atom": 177}, {"atoms": "Si2–O4", "group": "O(N)", "length_ang": 1.918, "bond_order": 0.39, "charge": -0.66, "hydrogen_bonds_accepted": 0, "angle_from_the_leaving_atom": 90}, {"atoms": "Si2–O8", "group": "OH", "length_ang": 1.83, "bond_order": 0.47, "charge": -0.89, "hydrogen_bonds_accepted": 1, "angle_from_the_leaving_atom": 93}, {"atoms": "Si2–H9", "group": "H", "length_ang": 1.544, "bond_order": 0.77, "charge": -0.3, "angle_from_the_leaving_atom": 88}, {"atoms": "Si2–H10", "group": "H", "length_ang": 1.54, "bond_order": 0.77, "charge": -0.3, "angle_from_the_leaving_atom": 91}]}, {"point": "saddle 2", "what": "Between the two ends of its descents, Si2–Si3 breaks.", "unstable_mode_per_cm": "132i", "that_mode_mostly_changes": ["Si2–Si3"], "free_energy_at_25_C_kJ_per_mol": {"ωB97M-V": 16.7, "PBE0-D3(BJ)": 25.4, "r²SCAN-D4": 22.7, "LC-ωPBE-D3(BJ)": 35.3, "CCSD(T)": 31.7, "ωB97M-V in C-PCM": 14.1}, "energy_without_thermal_terms_by_ωB97M-V_kJ_per_mol": -62.7, "centre": "Si2", "centre's_charge": 1.28, "centre's_neighbours": [{"atoms": "Si2–Si3", "group": "SiH₃, which leaves", "length_ang": 2.988, "bond_order": 0.37, "charge": -0.17}, {"atoms": "Si2–F1", "group": "F", "length_ang": 1.718, "bond_order": 0.48, "charge": -0.66, "hydrogen_bonds_accepted": 0, "angle_from_the_leaving_atom": 94}, {"atoms": "Si2–O4", "group": "O(N)", "length_ang": 1.896, "bond_order": 0.43, "charge": -0.59, "hydrogen_bonds_accepted": 1, "angle_from_the_leaving_atom": 81}, {"atoms": "Si2–O8", "group": "OH", "length_ang": 1.751, "bond_order": 0.55, "charge": -0.91, "hydrogen_bonds_accepted": 1, "angle_from_the_leaving_atom": 171}, {"atoms": "Si2–H9", "group": "H", "length_ang": 1.498, "bond_order": 0.77, "charge": -0.28, "angle_from_the_leaving_atom": 77}, {"atoms": "Si2–H10", "group": "H", "length_ang": 1.486, "bond_order": 0.79, "charge": -0.26, "angle_from_the_leaving_atom": 82}]}, {"point": "intermediate 3", "what": "an intermediate with the bond broken and a new group on the centre", "molecules": "SiH₆NO₂F + SiH₃⁻ + 2 H₂O", "free_energy_at_25_C_kJ_per_mol": {"ωB97M-V": -24.8, "PBE0-D3(BJ)": -15.9, "r²SCAN-D4": -18.3, "LC-ωPBE-D3(BJ)": -3.4, "CCSD(T)": -12.7, "ωB97M-V in C-PCM": -32.0}, "energy_without_thermal_terms_by_ωB97M-V_kJ_per_mol": -100.8, "centre": "Si2", "centre's_charge": 1.41, "centre's_neighbours": [{"atoms": "Si2–Si3", "group": "SiH₃, which leaves", "length_ang": 5.765, "bond_order": 0, "charge": -0.29}, {"atoms": "Si2–F1", "group": "F", "length_ang": 1.73, "bond_order": 0.47, "charge": -0.67, "hydrogen_bonds_accepted": 0, "angle_from_the_leaving_atom": 151}, {"atoms": "Si2–O4", "group": "O(N)", "length_ang": 1.846, "bond_order": 0.48, "charge": -0.65, "hydrogen_bonds_accepted": 0, "angle_from_the_leaving_atom": 31}, {"atoms": "Si2–O8", "group": "OH", "length_ang": 1.695, "bond_order": 0.67, "charge": -0.89, "hydrogen_bonds_accepted": 1, "angle_from_the_leaving_atom": 64}, {"atoms": "Si2–H9", "group": "H", "length_ang": 1.483, "bond_order": 0.84, "charge": -0.24, "angle_from_the_leaving_atom": 85}, {"atoms": "Si2–H10", "group": "H", "length_ang": 1.493, "bond_order": 0.83, "charge": -0.26, "angle_from_the_leaving_atom": 114}]}, {"point": "saddle 3", "what": "Between the two ends of its descents, H14 moves from N5 to Si3.", "unstable_mode_per_cm": "982i", "that_mode_mostly_changes": ["N5–H14", "Si3–H14"], "free_energy_at_25_C_kJ_per_mol": {"ωB97M-V": -5.6, "PBE0-D3(BJ)": 0.5, "r²SCAN-D4": -8.7, "LC-ωPBE-D3(BJ)": 9.2, "CCSD(T)": 6.1, "ωB97M-V in C-PCM": -10.0}, "energy_without_thermal_terms_by_ωB97M-V_kJ_per_mol": -60.3, "centre": "Si2", "centre's_charge": 1.38, "centre's_neighbours": [{"atoms": "Si2–Si3", "group": "SiH₃, which leaves", "length_ang": 4.263, "bond_order": 0, "charge": -0.06}, {"atoms": "Si2–F1", "group": "F", "length_ang": 1.774, "bond_order": 0.43, "charge": -0.68, "hydrogen_bonds_accepted": 0, "angle_from_the_leaving_atom": 78}, {"atoms": "Si2–O4", "group": "O(N)", "length_ang": 1.747, "bond_order": 0.59, "charge": -0.64, "hydrogen_bonds_accepted": 0, "angle_from_the_leaving_atom": 58}, {"atoms": "Si2–O8", "group": "OH", "length_ang": 1.751, "bond_order": 0.58, "charge": -0.92, "hydrogen_bonds_accepted": 1, "angle_from_the_leaving_atom": 103}, {"atoms": "Si2–H9", "group": "H", "length_ang": 1.489, "bond_order": 0.84, "charge": -0.25, "angle_from_the_leaving_atom": 60}, {"atoms": "Si2–H10", "group": "H", "length_ang": 1.488, "bond_order": 0.85, "charge": -0.24, "angle_from_the_leaving_atom": 166}], "other_changing_bonds": [{"atoms": "Si3–H14", "length_ang": 1.921, "bond_order": 0.47}, {"atoms": "N5–H14", "length_ang": 1.257, "bond_order": 0.47}], "other_imaginary_modes_counted_as_real_per_cm": ["37i"]}, {"point": "the products' complex", "molecules": "SiH₅NO₂F⁻ + SiH₄ + 2 H₂O", "free_energy_at_25_C_kJ_per_mol": {"ωB97M-V": -142.2, "PBE0-D3(BJ)": -114.5, "r²SCAN-D4": -128.4, "LC-ωPBE-D3(BJ)": -126.3, "CCSD(T)": -133.8, "ωB97M-V in C-PCM": -144.6}, "energy_without_thermal_terms_by_ωB97M-V_kJ_per_mol": -208.7, "centre": "Si2", "centre's_charge": 1.4, "centre's_neighbours": [{"atoms": "Si2–Si3", "group": "SiH₄, which leaves", "length_ang": 4.119, "bond_order": 0, "charge": 0.57}, {"atoms": "Si2–F1", "group": "F", "length_ang": 1.756, "bond_order": 0.45, "charge": -0.69, "hydrogen_bonds_accepted": 0}, {"atoms": "Si2–O4", "group": "O(N)", "length_ang": 1.804, "bond_order": 0.51, "charge": -0.62, "hydrogen_bonds_accepted": 1}, {"atoms": "Si2–O8", "group": "OH", "length_ang": 1.694, "bond_order": 0.69, "charge": -0.93, "hydrogen_bonds_accepted": 0}, {"atoms": "Si2–H9", "group": "H", "length_ang": 1.489, "bond_order": 0.83, "charge": -0.25}, {"atoms": "Si2–H10", "group": "H", "length_ang": 1.494, "bond_order": 0.82, "charge": -0.27}]}], "rates": [{"celsius": 25, "log10_of_the_rate_per_second_with_1_mol_per_L_of_etchant": {"ωB97M-V": -0.5, "PBE0-D3(BJ)": 0.2, "r²SCAN-D4": 0.4, "LC-ωPBE-D3(BJ)": -0.2, "CCSD(T)": -0.6, "ωB97M-V in C-PCM": -0.9}, "log10_of_the_dilute_rate_constant_from_the_separate_reactants_by_ωB97M-V_L_per_mol_s": 6.5}, {"celsius": 80, "log10_of_the_rate_per_second_with_1_mol_per_L_of_etchant": {"ωB97M-V": 1.5, "PBE0-D3(BJ)": 2.1, "r²SCAN-D4": 2.3, "LC-ωPBE-D3(BJ)": 1.8, "CCSD(T)": 1.5, "ωB97M-V in C-PCM": 1.2}}], "other_minima": [{"point": "intermediate 4", "what": "an adduct", "molecules": "Si₂H₇NOF⁻ + 3 H₂O", "free_energy_at_25_C_kJ_per_mol": {"ωB97M-V": -39.7, "PBE0-D3(BJ)": -35.3, "r²SCAN-D4": -35.8, "LC-ωPBE-D3(BJ)": -36.5, "CCSD(T)": -33.6, "ωB97M-V in C-PCM": -39.8}, "energy_without_thermal_terms_by_ωB97M-V_kJ_per_mol": -109.8, "centre": "Si2", "centre's_charge": 0.92, "centre's_neighbours": [{"atoms": "Si2–Si3", "group": "SiH₃, which leaves", "length_ang": 2.363, "bond_order": 0.94, "charge": 0.29}, {"atoms": "Si2–F1", "group": "F", "length_ang": 1.767, "bond_order": 0.42, "charge": -0.69, "hydrogen_bonds_accepted": 0, "angle_from_the_leaving_atom": 90}, {"atoms": "Si2–O4", "group": "O(N)", "length_ang": 1.87, "bond_order": 0.45, "charge": -0.6, "hydrogen_bonds_accepted": 2, "angle_from_the_leaving_atom": 94}, {"atoms": "Si2–H9", "group": "H", "length_ang": 1.495, "bond_order": 0.89, "charge": -0.21, "angle_from_the_leaving_atom": 119}, {"atoms": "Si2–H10", "group": "H", "length_ang": 1.49, "bond_order": 0.89, "charge": -0.2, "angle_from_the_leaving_atom": 119}]}], "ways_into_side_wells": [{"from": "intermediate 1", "to": "intermediate 4", "point": "saddle 4", "what": "Between the two ends of its descents, Si2–O4 forms, Si2–O7 breaks and H19 moves from O4 to O7.", "unstable_mode_per_cm": "94i", "that_mode_mostly_changes": ["Si2–O7"], "free_energy_at_25_C_kJ_per_mol": {"ωB97M-V": 31.2, "PBE0-D3(BJ)": 34.8, "r²SCAN-D4": 31.8, "LC-ωPBE-D3(BJ)": 35.7, "CCSD(T)": 40.9, "ωB97M-V in C-PCM": 29.6}, "energy_without_thermal_terms_by_ωB97M-V_kJ_per_mol": -41.2, "centre": "Si2", "centre's_charge": 0.87, "centre's_neighbours": [{"atoms": "Si2–Si3", "group": "SiH₃(O), which leaves", "length_ang": 2.351, "bond_order": 0.97, "charge": 0.39}, {"atoms": "Si2–F1", "group": "F", "length_ang": 1.681, "bond_order": 0.53, "charge": -0.64, "hydrogen_bonds_accepted": 0, "angle_from_the_leaving_atom": 101}, {"atoms": "Si2–O4", "group": "O(N)(Si)", "length_ang": 3.272, "bond_order": 0, "charge": -0.64, "hydrogen_bonds_accepted": 2, "angle_from_the_leaving_atom": 46}, {"atoms": "Si2–O7", "group": "OH₂", "length_ang": 2.527, "bond_order": 0.15, "charge": -0.8, "hydrogen_bonds_accepted": 1, "angle_from_the_leaving_atom": 85}, {"atoms": "Si2–H9", "group": "H", "length_ang": 1.482, "bond_order": 0.92, "charge": -0.17, "angle_from_the_leaving_atom": 117}, {"atoms": "Si2–H10", "group": "H", "length_ang": 1.478, "bond_order": 0.92, "charge": -0.17, "angle_from_the_leaving_atom": 120}], "other_changing_bonds": [{"atoms": "O4–H19", "length_ang": 1.525, "bond_order": 0.19}, {"atoms": "O7–H19", "length_ang": 1.027, "bond_order": 0.66}]}, {"from": "the reactants' complex", "to": "intermediate 4", "point": "held point 2", "what": "No lower saddle was found for this part, in which Si2–O4 forms. In its place this is the structure relaxed with Si2–N5 held apart, from which DFT falls to this part's other end when it's let go. But that descent doesn't close the held bond, and stops with those atoms still 2.81 Å apart.", "force_left_on_that_bond_eV_per_ang": 0.15, "free_energy_at_25_C_kJ_per_mol": {"ωB97M-V": 26.1, "PBE0-D3(BJ)": 28.8, "r²SCAN-D4": 23.2, "LC-ωPBE-D3(BJ)": 32.2, "CCSD(T)": 31.5, "ωB97M-V in C-PCM": 28.6}, "energy_without_thermal_terms_by_ωB97M-V_kJ_per_mol": -37.9, "note": "By ωB97M-V, with the thermal terms, it lies under a neighbouring minimum, and so is no barrier from that side.", "centre": "Si2", "centre's_charge": 0.91, "centre's_neighbours": [{"atoms": "Si2–Si3", "group": "SiH₃, which leaves", "length_ang": 2.332, "bond_order": 0.97, "charge": 0.39}, {"atoms": "Si2–F1", "group": "F", "length_ang": 1.644, "bond_order": 0.59, "charge": -0.6, "hydrogen_bonds_accepted": 0, "angle_from_the_leaving_atom": 110}, {"atoms": "Si2–N5", "group": "NH₂(O)", "length_ang": 3.815, "bond_order": 0, "charge": -0.44, "hydrogen_bonds_accepted": 1, "angle_from_the_leaving_atom": 62}, {"atoms": "Si2–H9", "group": "H", "length_ang": 1.492, "bond_order": 0.89, "charge": -0.19, "angle_from_the_leaving_atom": 114}, {"atoms": "Si2–H10", "group": "H", "length_ang": 1.482, "bond_order": 0.92, "charge": -0.17, "angle_from_the_leaving_atom": 114}]}], "net_reaction": {"about": "That bond's reaction with the neutral reagent, between separate molecules in the continuum with no explicit water, each at 1 mol/L but for water, which is pure. Against eight measured equilibria, ωB97M-V's net reactions are 28 kJ/mol (109%) too favourable for the four in which HF replaces a borate's OH, and 6 (47%) off on average for the rest.", "smiles": "F[SiH2][SiH3] + NO >> NO[SiH2]F + [SiH4]", "free_energy_at_25_C_kJ_per_mol": {"ωB97M-V": -107.4, "PBE0-D3(BJ)": -85.6, "r²SCAN-D4": -101.4, "LC-ωPBE-D3(BJ)": -91.5, "CCSD(T)": -104.2, "ωB97M-V in C-PCM": -108.9}, "energy_without_thermal_terms_by_ωB97M-V_kJ_per_mol": -105.7}, "other_saddles_or_held_points": {"about": "These are the structures' own B3LYP-D4 energies, with no thermal terms, above the reactants' complex. None is on the paths above.", "list": [{"between": ["intermediate 4", "an intermediate with the bond broken and a new group on the centre"], "is_a_saddle": true, "energy_kJ_per_mol": 2.3, "changing_bonds_ang": ["Si–Si 3.06"]}]}, "starts_in_the_search": 8011, "doubts": ["Some of these results are doubtful; see the notes after them."], "series": ["Si–SiH₃, with H or F on the centre, in which what changes is the number of F groups on the centre", "SiH₂F–SiH₃ with each etchant"], "structures_ang": {"the separate cluster": ["F 0.768 0.328 -2.106", "Si 0.997 -0.154 -0.556", "Si -1.007 0.138 0.632", "H 2.106 0.674 -0.023", "H 1.417 -1.574 -0.622", "H -2.090 -0.667 0.011", "H -0.794 -0.316 2.031", "H -1.397 1.571 0.634"], "the reactants' complex": ["F 2.036 0.613 0.590", "Si 2.212 -0.910 -0.008", "Si 0.843 -2.424 1.130", "O -1.182 0.895 -0.268", "N -0.737 -0.445 -0.494", "O -3.554 1.222 -1.248", "O -0.426 1.463 2.154", "O 0.591 2.437 -1.405", "H 1.989 -0.852 -1.469", "H 3.661 -1.176 0.218", "H -0.032 -3.159 0.183", "H 1.677 -3.444 1.835", "H 0.030 -1.733 2.160", "H -1.520 -1.061 -0.247", "H -0.630 -0.561 -1.509", "H -2.610 1.106 -0.877", "H -3.429 1.439 -2.184", "H -0.743 1.241 1.213", "H 0.524 1.279 2.117", "H 1.405 2.226 -0.925", "H -0.105 1.842 -0.967"], "held point 1": ["F -1.638 -0.420 -3.047", "Si -1.264 -0.134 -1.466", "Si -1.284 2.203 -1.217", "O 1.192 1.408 0.669", "N 2.191 0.542 0.133", "O -0.528 -0.056 1.819", "O 2.135 -2.216 0.729", "O -0.530 -2.584 1.530", "H -2.327 -0.815 -0.691", "H 0.041 -0.794 -1.262", "H -2.449 2.704 -2.000", "H -1.471 2.616 0.194", "H -0.058 2.817 -1.783", "H 0.491 0.793 1.129", "H 3.090 0.928 0.437", "H -0.603 -1.554 1.628", "H -1.397 0.367 1.786", "H 2.169 0.670 -0.885", "H 2.122 -1.240 0.532", "H -1.089 -2.814 0.774", "H 1.209 -2.422 0.990"], "intermediate 1": ["F 0.445 3.801 0.481", "Si 0.239 2.075 0.939", "Si 0.381 1.579 -1.361", "O -2.205 -0.546 0.120", "N -1.927 -1.671 -0.714", "O 0.506 -3.091 -0.464", "O 2.182 -1.221 0.809", "O 0.017 0.273 1.343", "H 1.464 2.158 1.787", "H -1.062 2.415 1.584", "H -0.772 2.178 -2.097", "H 0.407 0.132 -1.719", "H 1.605 2.188 -1.961", "H -2.058 -1.349 -1.679", "H -2.687 -2.335 -0.538", "H 1.151 -2.477 -0.051", "H -0.330 -2.561 -0.532", "H 2.720 -0.720 0.178", "H 1.401 -0.632 1.009", "H -1.345 -0.322 0.575", "H -0.132 0.126 2.291"], "saddle 1": ["F 0.294 2.289 -0.641", "Si 1.077 0.708 -0.544", "Si 1.866 -1.542 -0.157", "O -0.895 0.040 0.604", "N -0.610 -0.032 1.951", "O -2.448 2.114 -0.069", "O -1.545 -1.825 -1.248", "O 0.152 0.217 -1.947", "H 1.393 1.029 0.930", "H 2.368 1.198 -1.166", "H 3.284 -1.495 0.352", "H 1.149 -2.299 0.929", "H 1.932 -2.533 -1.286", "H -1.319 0.450 2.524", "H 0.313 0.425 2.123", "H -1.971 1.295 0.232", "H -1.702 2.621 -0.432", "H -0.951 -1.214 -1.744", "H -1.487 -1.388 -0.368", "H -0.544 -1.009 2.279", "H -0.355 0.952 -2.323"], "intermediate 2": ["F -1.512 -0.410 -2.508", "Si -0.034 -0.787 -1.598", "Si 1.920 -1.372 -0.277", "O -1.147 -0.959 -0.046", "N -1.996 0.118 0.201", "O 0.912 1.894 1.182", "O -1.094 0.916 2.763", "O 0.066 0.987 -1.157", "H -0.275 -2.295 -1.821", "H 0.835 -0.610 -2.856", "H 1.701 -2.096 1.030", "H 2.906 -0.300 0.129", "H 2.793 -2.343 -1.036", "H -1.950 0.363 1.214", "H -1.629 0.929 -0.340", "H 1.796 1.530 1.335", "H 0.648 1.565 0.271", "H -0.774 0.150 3.263", "H -0.299 1.255 2.275", "H -2.963 -0.087 -0.086", "H 0.095 1.553 -1.939"], "saddle 2": ["F -0.886 0.847 2.782", "Si -0.430 0.114 1.296", "Si 1.400 2.335 0.493", "O 0.209 -0.601 -0.340", "N -0.544 -0.308 -1.471", "O -2.525 -2.146 -0.825", "O 2.909 -0.634 -0.826", "O -1.506 -1.254 1.491", "H -1.318 1.015 0.492", "H 0.834 -0.444 1.840", "H 1.077 2.532 -0.991", "H 1.633 3.814 0.821", "H 2.881 1.972 0.297", "H -1.337 -0.994 -1.542", "H -0.939 0.647 -1.403", "H -2.265 -3.070 -0.960", "H -2.212 -1.916 0.094", "H 1.939 -0.666 -0.651", "H 3.161 0.249 -0.506", "H 0.053 -0.360 -2.309", "H -2.134 -1.133 2.218"], "intermediate 3": ["F 0.464 1.362 4.148", "Si 0.518 1.181 2.428", "Si -1.931 -0.381 -2.552", "O 0.574 1.143 0.584", "N 1.385 0.179 -0.019", "O -0.278 -2.079 0.437", "O 1.184 0.814 -2.716", "O -0.391 -0.250 2.463", "H -0.196 2.466 2.228", "H 1.999 1.000 2.455", "H -2.768 -1.074 -3.627", "H -2.138 -1.465 -1.483", "H -3.036 0.544 -2.041", "H 2.324 0.162 0.412", "H 0.946 -0.769 0.062", "H -0.977 -1.883 -0.216", "H -0.487 -1.514 1.218", "H 1.699 0.256 -3.320", "H 0.242 0.454 -2.775", "H 1.466 0.414 -1.042", "H -0.600 -0.560 3.357"], "saddle 3": ["F 1.628 0.355 2.204", "Si -0.033 0.576 1.623", "Si 2.161 0.455 -2.030", "O 0.121 -0.880 0.669", "N 1.374 -1.435 0.376", "O -3.331 -1.337 1.771", "O -1.707 1.204 -1.718", "O -1.696 0.691 1.087", "H 0.396 1.850 0.983", "H -0.485 0.467 3.036", "H 0.963 1.235 -2.551", "H 3.087 1.615 -1.730", "H 2.737 -0.010 -3.353", "H 1.812 -0.791 -0.610", "H 1.226 -2.428 0.161", "H -2.715 -0.601 1.504", "H -2.900 -2.143 1.454", "H -2.097 0.464 -2.209", "H -0.767 1.194 -1.979", "H 1.999 -1.340 1.189", "H -1.772 0.859 0.124"], "the products' complex": ["F -1.963 3.212 0.446", "Si -1.265 1.640 0.092", "Si 2.633 0.496 0.774", "O -0.505 0.022 -0.144", "N -0.216 -0.392 -1.475", "O 0.647 -2.972 -0.939", "O -0.579 -2.053 1.536", "O -2.652 1.150 -0.749", "H -1.154 1.366 1.552", "H -0.205 2.291 -0.735", "H 2.459 0.695 -0.683", "H 4.068 0.699 1.108", "H 2.250 -0.881 1.159", "H 0.442 0.294 -1.867", "H -0.596 -1.258 0.933", "H 0.385 -2.062 -1.256", "H 0.311 -2.963 -0.022", "H -1.504 -2.330 1.609", "H 1.830 1.486 1.530", "H -1.081 -0.298 -2.019", "H -3.305 1.856 -0.851"], "intermediate 4": ["F -1.477 2.574 -2.320", "Si -0.752 1.290 -1.347", "Si -0.224 2.852 0.344", "O -0.092 -0.166 -0.378", "N 1.317 -0.284 -0.237", "O 1.708 -2.846 0.720", "O -0.753 -2.794 -0.821", "O -1.151 -0.631 2.074", "H 0.264 1.017 -2.410", "H -2.054 0.566 -1.291", "H -1.473 3.310 1.023", "H 0.666 2.321 1.418", "H 0.433 4.082 -0.187", "H 1.640 0.499 0.345", "H 1.729 -0.132 -1.167", "H 1.492 -2.830 1.665", "H 1.629 -1.891 0.422", "H 0.012 -3.115 -0.305", "H -0.638 -1.815 -0.754", "H -0.778 -0.473 1.169", "H -1.499 -1.533 2.037"], "saddle 4": ["F -0.548 -0.791 3.515", "Si -0.682 0.206 2.168", "Si 1.425 -0.113 1.175", "O 0.358 -0.011 -0.926", "N -0.429 -1.156 -1.250", "O 2.439 0.003 -2.516", "O -1.153 1.697 0.183", "O -2.979 -0.160 -1.349", "H -0.923 1.513 2.823", "H -1.889 -0.371 1.539", "H 1.681 -1.480 0.643", "H 2.244 -0.173 2.457", "H 2.065 1.044 0.502", "H -0.204 -1.885 -0.559", "H -0.068 -1.524 -2.137", "H 1.656 0.007 -1.877", "H 3.132 -0.490 -2.053", "H -0.680 2.540 0.244", "H -0.557 1.083 -0.385", "H -2.812 0.669 -0.870", "H -2.076 -0.608 -1.329"], "held point 2": ["F -1.519 -1.865 1.458", "Si -2.177 -0.362 1.560", "Si -2.310 0.605 -0.557", "O 0.182 0.104 0.113", "N 0.953 1.308 0.158", "O 1.642 -1.463 1.631", "O 3.196 0.422 -1.138", "O 0.985 -1.304 -1.902", "H -3.507 -0.639 2.178", "H -1.391 0.419 2.544", "H -1.936 -0.351 -1.628", "H -3.751 0.934 -0.836", "H -1.614 1.910 -0.681", "H 0.964 1.625 1.135", "H 0.414 2.028 -0.339", "H 1.058 -0.877 1.047", "H 2.537 -1.325 1.289", "H 2.460 0.863 -0.614", "H 2.700 -0.281 -1.601", "H 0.485 -1.023 -2.681", "H 0.628 -0.729 -1.134"]}, "notes_on_the_results": {"doubts": ["The highest point of the climb is held point 1, and no saddle, so the barrier is only a rough one."]}, "run_times": ["search by a learned potential (OrbMol-v2) plus a model of solvation, 4 runs (5 to 21 atoms): 11 to 1,449 s each on 16 vCPUs (AMD EPYC, Intel Xeon).", "convergence of saddles, with the descents to their ends, by B3LYP-D4 in C-PCM water, in PySCF, 8 runs (21 atoms): 194 to 1,213 s each on 8 vCPUs (AMD EPYC, Intel Xeon).", "relaxation of the lowest candidates by B3LYP-D4 in C-PCM water, in PySCF, 6 runs (21 atoms): 310 to 468 s each on 8 vCPUs (AMD EPYC, Intel Xeon).", "vibrations by B3LYP-D4 in C-PCM water, in PySCF, 12 runs (21 atoms): 267 to 672 s each on 16 vCPUs (AMD EPYC, Intel Xeon).", "def2-TZVPD single points in PySCF, in four functionals in SMD water, and in ωB97M-V also in C-PCM and a vacuum, 20 runs (5 to 21 atoms): 28 to 705 s each on 4 vCPUs (AMD EPYC, Intel Xeon).", "search by a learned potential (OrbMol-v2) plus a model of solvation, 4 runs (5 to 8 atoms): 16 to 142 s each on 4 vCPUs (AMD EPYC).", "relaxation of the lowest candidates by B3LYP-D4 in C-PCM water, in PySCF, 7 runs (5 to 13 atoms): 15 to 147 s each on 4 vCPUs (AMD EPYC).", "vibrations by B3LYP-D4 in C-PCM water, in PySCF, 7 runs (5 to 13 atoms): 11 to 197 s each on 4 vCPUs (AMD EPYC)."]}